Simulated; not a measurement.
{"formula": "Li2AgTcF8", "space_group": "Cmmm", "property": "Bader charges", "method": {"name": "r²SCAN, with Bader's analysis of the density", "program": "our DFT code", "known_error": "In our tests on over 100 crystals, our DFT code's and VASP's mean charges of an element differed by 0.01 e in the median, and by about 0.3 e at most, in perchlorates, where our DFT code's match a calculation with all the electrons."}, "notes": ["A Bader charge is not an oxidation state: in a salt it's usually smaller, and in an alloy it also counts how the atoms share the space.", "Our own script averages the atoms' charges, and gives any maximum of the density on a bond between two like atoms of a non-metal or metalloid to those atoms.", "The remaining notes are on the crystal's structure and ground state.", "r²SCAN can choose the wrong magnetic order, or give one to a crystal that really has none."], "caution": "The crystal's structure or ground state is in some doubt; see the notes after the results.", "structure": {"cell": {"a": 6.537, "b": 6.552, "c": 6.775}, "sites": [["Li", "4k", 0, 0, 0.2315], ["Ag", "2b", 0.5, 0, 0], ["Tc", "2c", 0.5, 0, 0.5], ["F", "4i", 0, 0.1896, 0], ["F", "4j", 0, 0.2062, 0.5], ["F", "8o", 0.2999, 0, 0.2889]], "relaxed_in": "r²SCAN", "starting_structure": "a calculated one from the Alexandria database"}, "values": {"mean_charges_e": {"Li": 0.93, "Ag": 1.24, "Tc": 2.46, "F": -0.69}, "mean_basin_volumes_Å3": {"Li": 3.2, "Ag": 15.7, "Tc": 10.2, "F": 14.1}}, "ground_state": {"method": "r²SCAN", "program": "our DFT code", "energy_above_hull_meV_per_atom": 36, "magnetic_order": "antiferromagnetic"}, "notes_on_the_results": {"notes": ["The remaining notes are on the crystal's structure and ground state.", "Without a U, the gap in r²SCAN of a compound with moments on an open d shell can be several times too narrow."]}, "run_times": {"this_property": ["Our DFT code, r²SCAN single point with Bader charges (24 atoms, 128 k-points, spin-polarised): 49 s on 16 vCPUs (Intel Xeon)."]}}